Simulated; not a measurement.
{"formula": "BaLa2Ag2In2", "space_group": "R-3m", "property": "orbital make-up of the electronic states", "method": {"name": "r²SCAN, with Löwdin's projections of the states", "program": "our DFT code", "known_error": "In our tests on 61 crystals, our DFT code and VASP agreed within 0.05 eV on a centre and 1 point on a share nine times in ten, but another choice of orbitals often changes a share by 10 to 60% of itself, and typically moves a centre by 0.1 eV, or by 0.3 for an early metal's d and 0.7 for a metal's p."}, "notes": ["Our DFT code projects the states on free atoms' orbitals, made orthogonal by Löwdin's method, and our own script averages over energy, so counts and shares are approximate.", "A shell's centre is the mean energy of the middle 80% of its filled states, over all its element's atoms, and its marks are the means around their 10% and 90% points. Its count includes its share of the bonds, so a formally empty shell has one too.", "Energies are from the Fermi level, and states are counted down to −12 eV, or −17 for Ba 5p, La 5d, In 5s and In 5p. A shell may have gaps between its marks, so its centre is a mean and needn't be a level. Weight in a distant band can pull a mark far out, and the centre too.", "Densities of states are of both spins, and are converged to about 5%, except beside narrow peaks and in dips. Those at the Fermi level are averaged over about 0.1 eV, so beside a steep edge they take in its tail.", "The rest of the states lies in shells that aren't named, such as most elements' outer s, or in no orbital, as between the atoms. Most metals' empty p shells aren't projected on, so their neighbours' counts and shares take in part of that weight.", "The empty d shell of Ba is projected on for the shares, and not for the counts.", "The d shells of Ba and La are wide enough to take in part of the neighbours' states, so their weight in the filled states and at the Fermi level can be too high.", "The f shell of La is empty in the free atom, so its count is mixed in from other states, and its weight in the filled states and at the Fermi level depends much on the projection.", "These states are calculated without spin–orbit coupling, which would split Ba 5p and In 5p."], "structure": {"cell": {"a": 5.017, "c": 30.148}, "sites": [["Ba", "3a", 0, 0, 0], ["La", "6c", 0, 0, 0.1291], ["Ag", "6c", 0, 0, 0.4134], ["In", "6c", 0, 0, 0.2514]], "relaxed_in": "r²SCAN", "starting_structure": "a calculated one from the Alexandria database"}, "values": {"filled_shells": {"Ba 5p": {"electrons_per_atom": 5.9, "centre_eV": -13.98, "lower_mark_eV": -14.2, "upper_mark_eV": -13.9}, "La 5d": {"electrons_per_atom": 2.3, "centre_eV": -1.46, "lower_mark_eV": -5.0, "upper_mark_eV": -0.2}, "La 4f": {"electrons_per_atom": 0.1, "centre_eV": -1.01, "lower_mark_eV": -4.5, "upper_mark_eV": -0.1}, "Ag 4d": {"electrons_per_atom": 9.8, "centre_eV": -4.71, "lower_mark_eV": -5.2, "upper_mark_eV": -4.3}, "In 5s": {"electrons_per_atom": 1.3, "centre_eV": -5.38, "lower_mark_eV": -6.3, "upper_mark_eV": -2.7}, "In 5p": {"electrons_per_atom": 2.6, "centre_eV": -1.26, "lower_mark_eV": -3.8, "upper_mark_eV": -0.2}}, "states_at_the_fermi_level_per_eV_per_atom": 0.68, "mean_states_per_eV_per_atom_in_ranges_from_the_fermi_level": {"−1.5 to 0 eV": 0.78, "−0.3 to 0 eV": 0.92, "0 to 0.3 eV": 0.56, "0 to 1.5 eV": 0.74}, "shares_at_the_fermi_level_percent": {"In 5p": 37, "La 5d": 37, "Ba 5d": 9, "La 4f": 5, "Ag 4d": 2, "In 5s": 1, "the rest": 9}, "states_at_the_fermi_level_per_eV_per_atom_of_its_element": {"Ba 5d": 0.4, "La 5d": 0.88, "La 4f": 0.11, "Ag 4d": 0.05, "In 5s": 0.022, "In 5p": 0.89}}, "ground_state": {"method": "r²SCAN", "program": "our DFT code", "energy_above_hull_meV_per_atom": 87, "magnetic_order": "none"}, "notes_on_the_results": {"notes": ["Within 1.5 eV of the Fermi level the density of states, per eV and atom and averaged over about 0.1 eV, is highest (1.46) at +1.35 eV. Within 1.5 eV of the Fermi level it is lowest (0.19) at +0.55 eV."]}, "run_times": {"this_property": ["Our DFT code, r²SCAN single point with density of states, 2 runs (7 atoms, 8×8×8 k-mesh, 15×15×15 k-mesh for the density of states): 32 to 56 s each on 16 vCPUs (Intel Xeon).", "Of these, the runs added for the analysis of the shells (methods run: r²SCAN) used 15 vCPU-minutes.", "Of these, the runs added for the analysis of the Fermi level (methods run: r²SCAN) used 8.5 vCPU-minutes.", "A calculation may also rest on runs that weren't added for it."]}}